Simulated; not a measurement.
{"formula": "Sc2Mg2CuAu2Zn", "space_group": "P-4m2", "property": "optical response and colour of a metal", "method": {"name": "r²SCAN", "program": "dft", "known_error": "In our tests on 21 metals, its reflectance near 633 nm missed the measured one by 4 percentage points in the median, but by 19 to 28 in copper, TiN and AuAl₂, and in an earlier test by 38 in VN."}, "notes": ["The spectrum is that of independent particles, without local fields or spin–orbit coupling. The free electrons' damping isn't calculated, but taken as 0.1 eV. The transitions between bands are smeared by 0.1 eV, and their lifetimes, which would smooth peaks and dips, are left out.", "A reflectance is a flat surface's at normal incidence, and the colour is that of its mirror reflection in daylight. They and ε are means over polarisations. The film is free-standing and has that mean ε, and the sunlight is AM1.5G. The sphere is far smaller than the wavelength, and a value for a range is a mean over photon energy. The dip is the lowest clear local minimum from 390 to 750 nm, and its place is only rough.", "r²SCAN puts the filled d bands of Au too high, so any transitions from them begin too low, in a true metal by some tenths of an eV.", "The lowest plasmon is taken as the first energy at which ε₁ rises through zero with an ε₂ under 2, or under 5 if that zero is sharp. The strongest peak of energy loss can lie far higher. Over 8 eV ε₁ often grazes zero, so the plasmon can be many eV wide, and another zero could have counted. Its energy hasn't been tested against measurement."], "structure": {"cell": {"a": 4.621, "c": 6.576}, "sites": [["Sc", "2g", 0, 0.5, 0.245], ["Mg", "2g", 0, 0.5, 0.7536], ["Cu", "1a", 0, 0, 0], ["Au", "1b", 0.5, 0.5, 0], ["Au", "1d", 0, 0, 0.5], ["Zn", "1c", 0.5, 0.5, 0.5]], "relaxed_in": "r²SCAN", "starting_structure": "a calculated one from the Open Quantum Materials Database"}, "values": {"unscreened_plasma_energy_of_free_electrons_eV": 5.31, "least_unscreened_plasma_energy_over_polarisations_eV": 5.22, "polarisation_of_plasmon_and_onset": "none, as they are those of the mean ε", "lowest_plasmon_eV": 12.61, "interband_onset_eV": null, "reflectance_percent": {"450 nm": 35, "550 nm": 46, "633 nm": 61, "650 nm": 64}, "permittivity_at_633_nm": {"ε1": -6.2, "ε2": 7.1}, "dip_in_reflectance": {"wavelength_nm": 440, "reflectance_percent": 34}, "interband_ε2": {"0.5 eV": 77, "0.75 eV": 50, "1 eV": 33, "1.25 eV": 19, "1.5 eV": 10, "2 eV": 6.8, "3 eV": 9.2, "5 eV": 7.7}, "plasmonic_quality_−ε1/ε2_at_633_nm": 0.87, "colour_CIELAB": {"L*": 75, "a*": 6, "b*": 14, "C*": 15}, "sunlight_absorbed_by_an_opaque_piece_percent": 34, "daylight_through_a_10_nm_film_percent": 48, "width_of_hyperbolic_range_eV": 0.0, "absorption_of_a_small_sphere_in_water_um2_per_um3": {"400 to 700 nm": 28, "700 to 1350 nm": 4.3}, "mean_interband_ε2_from_800_to_2500_nm": 35}, "ground_state": {"method": "r²SCAN", "program": "dft", "energy_above_hull_meV_per_atom": 17, "magnetic_order": "none"}, "notes_on_the_results": {"notes": ["The free electrons' plasma energy is 5.31 eV (5.4 across c and 5.2 along c). The mean ε₁ first rises through zero at 2.61 eV, but with an ε₂ of 7.5 that is too damped to count as a plasmon. The lowest zero that is sharp, or has little loss, is the plasmon at 12.61 eV.", "Up to 8 eV, the mean ε₂ of the transitions between bands has a local peak of 11 at 3.5 eV. It is already over 1 at 0.3 eV, the lowest energy that is looked at, so no onset is given. A clear window, in which it stays under 1 just above the plasmon, is looked for only where the plasmon lies under 5 eV.", "Between 0.5 and 5 eV, a small sphere of it in water absorbs with its most prominent peak at 2.43 eV, where its cross-section for each volume is 32 μm² per μm³ and ε is −1.5 + 7.5i for the polarisation that absorbs most. By 5 eV that cross-section has risen further, to 56. The sphere's plasmon needs ε₁ near −3.5 and a small ε₂.", "From 5.03 eV to 5.08 eV, ε₁ is negative for one polarisation and positive for another. But to count as hyperbolic it has to be larger in size than ε₂ in both, and no such range is 0.05 eV wide. Within that stretch it comes nearest at 5.07 eV, where ε is −0.12 + 8.1i across c and 0.11 + 8.2i along c."]}, "run_times": {"this_property": ["r²SCAN single point with independent-particle optics (8 atoms, 490 k-points, 245-point k-mesh for the optics, 110 bands, k·p interpolation between the k-points): 68 s on 4 vCPUs (AMD EPYC)."]}}